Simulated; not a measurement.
{"formula": "Zn8Ga6Al", "space_group": "R-3", "property": "plasma frequency and Fermi velocity", "method": {"name": "r²SCAN", "program": "The DFT code and BoltzTraP2 26.3.1", "known_error": "In our tests on 28 metals, its plasma frequencies missed the measured ones by 13% in the median and were mostly too high, most of all in the magnets Fe and FeSn, at 1.7 and 2.6 times the measured."}, "notes": ["BoltzTraP2 interpolated the bands from 9578 irreducible k-points. The sums over the Fermi surface are at 300 K, without spin–orbit coupling. The plasma frequency is Drude's, unscreened. All electrons are taken to have one mean free path λ, which isn't calculated. Correlations that make electrons heavier are left out."], "caution": "The crystal's structure or ground state is in some doubt; see the notes after the results.", "values": {"plasma_frequency_eV": 6.21, "rms_fermi_velocity_1e5_m_per_s": 9.37, "resistivity_times_mean_free_path_1e-16_ohm_m2": 12.7, "lowest_plasma_frequency_eV": 5.96, "highest_plasma_frequency_eV": 6.69, "resistivity_times_mean_free_path_along_best_axis_1e-16_ohm_m2": 11.2, "resistivity_times_mean_free_path_along_worst_axis_1e-16_ohm_m2": 13.7}, "structure": {"cell": {"a": 8.493, "c": 12.116}, "sites": [["Zn", "6c", 0, 0, 0.2193], ["Zn", "18f", 0.0366, 0.4222, 0.5758], ["Ga", "18f", 0.0452, 0.2141, 0.411], ["Al", "3a", 0, 0, 0]], "relaxed_in": "r²SCAN", "starting_structure": "a calculated one from the Alexandria database"}, "ground_state": {"method": "r²SCAN", "program": "dft", "energy_above_hull_meV_per_atom": 130, "magnetic_order": "none"}, "notes_on_the_results": {"notes": ["The plasma frequency is 5.96 eV in the ab plane and 6.69 along c, with a root mean square of 6.21. On their own k-mesh, these sums have 0.28 states per eV and atom at the Fermi level.", "The resistivity times λ is 13.7 × 10⁻¹⁶ Ω m² in the ab plane and 11.2 along c, with a harmonic mean of 12.7.", "The remaining notes are on the crystal's structure and ground state.", "Started from a learned potential's guess instead, DFT relaxes the crystal into another form, with space group R-3m and 16.62 Å³ per atom, which is 36 meV per atom lower, and which the energy above the hull doesn't count."]}, "run_times": {"this_property": ["r²SCAN single point with band energies, 16 runs (15 atoms, 6×6×6 k-mesh): from 8 s (bands at 70 k-points) to 2.3 min (bands at 1,783 k-points) on 16 vCPUs, summing to 15 min.", "BoltzTraP2, band interpolation and Boltzmann transport, 4 runs (15 atoms, 7 bands): from 7 s (70 irreducible k-points) to 18 s (1,120 irreducible k-points) on 4 vCPUs (Intel Xeon), summing to 45 s.", "BoltzTraP2, band interpolation and Boltzmann transport, 2 runs (15 atoms, 7 bands): 44 s (3,566 irreducible k-points) and 5.3 min (9,578 irreducible k-points) on 32 vCPUs (AMD EPYC).", "Together these used 7.3 vCPU-hours."]}}